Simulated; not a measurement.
{"formula": "Ba2WO3F4", "space_group": "Cc", "property": "barrier to an ion's migration", "of": {"ion": "Ba", "charge": 2, "mechanism": "vacancy", "path": "the easiest"}, "method": {"name": "r²SCAN in a supercell, on paths from nudged elastic bands in the learned potential PET-MAD", "program": "The DFT code, with UPET 0.3.1 and ASE 3.30 for the paths", "known_error": "For doubly charged ions in crystals without moments we have compared only four barriers with measurements, which plain r²SCAN missed by 0.1 to 0.3 eV, three of them too low."}, "notes": ["The barrier is the least energy, above the lowest form of one isolated vacancy, at which the hops that were found join into an endless path. The energy to make the vacancy, its binding to other defects, and zero-point motion are left out.", "The supercell has 60 atoms and repeats every 9.3 Å, with the crystal's lattice held. The vacancy is made by removing Ba²⁺, against a uniform background charge, so no polaron goes with it.", "The potential's own figures and the size corrections come from structures that the learned potential PET-MAD relaxed and DFT didn't. The potential was trained on r²SCAN, and has no notion of charge.", "Each energy has its own size correction, for the strain between the defect and its periodic copies, which the potential finds in a cell of 300 atoms. By a sum over point charges, the charge's interaction with its copies makes the barrier too high by about 0.9 eV divided by the static permittivity, which wasn't calculated.", "An element's sites are numbered in the order in which the structure lists them.", "The search follows a limited number of forms and hops, and can miss a lower path.", "Fixed settings of the search for hops, unless a run says otherwise: BFGS relaxes the defect's forms to 0.015 eV/Å or for 150 steps, whichever comes first. Each hop is first relaxed halfway along, in up to 5 of the roomiest ways past the atoms in between. Only hops that may bear on a barrier, and a few more, get a band, by one of those ways. Another way gets one only if its middle lies below that band's top, so a lower way can be missed. A band starts with 5 to 9 images between its ends, and has springs of 1 eV/Å² and the improved tangent. FIRE moves it to 0.3 eV/Å or for 25 steps, and then, with its top image climbing and looser limits for the others, to 0.04 eV/Å or for 80 steps. A band that passes a resting place is split there. A top image that hasn't settled is then moved on its own, by BFGS. A hop is given up if its ends relax to other places, if over 0.12 eV/Å is left on its top image, or if an atom jumps over 2.2 Å between images. In a larger cell BFGS relaxes each form and saddle to 0.01 eV/Å or for 110 steps, with a saddle kept from moving along its unstable mode, or along its band if none is found. It counts as lost there if its fastest atom's distance to one of its 4 nearest neighbours changes by over 0.3 Å. Any band still running 120 minutes into the search is stopped, and so is any relaxation at 180 minutes.", "Fixed settings of the denser bands in PET-MAD: up to 12 hops that still have no saddle, and may decide the easiest path or the barrier that was asked for, get such bands from two starts, and keep the lower. Those have 7 to 35 images between their ends, whatever number the run has set, and springs of 5 eV/Å². FIRE moves them whole for up to 250 steps, and only then do their top images climb, by BFGS. They are given up 220 minutes into the search, and in this potential the search's other two limits on time are 180 minutes longer than usual.", "Fixed settings of DFT's correction of a hop: it takes up to 10 quasi-Newton steps, which start from the potential's force constants and move no atom over 0.2 Å. They end once the next is predicted to change the energy by under 0.02 eV, or 0.06 after the last that is allowed, and that change is added. A saddle whose first forces reach 0.15 eV/Å (rms) is also tested by a step off it, if any step is left.", "The values leave out spin–orbit coupling.", "The remaining notes are on the crystal's structure and ground state.", "In a wide-gap oxide of Ti, V, Nb, Ta, Mo or W, the gap in r²SCAN is typically 0 to 15% below the measured edge of absorption, by our tests.", "With spin–orbit coupling a gap in r²SCAN is usually too narrow, so it needn't be nearer the real one than the gap without."], "structure": {"cell": {"a": 11.481, "b": 9.438, "c": 7.186, "beta": 126.06}, "sites": [["Ba", "4a", 0, 0.1181, 0], ["Ba", "4a", 0.2076, 0.3246, 0.6716], ["W", "4a", 0.3827, 0.031, 0.5483], ["O", "4a", 0.0583, 0.4077, 0.1783], ["O", "4a", 0.2833, 0.1835, 0.3929], ["O", "4a", 0.3674, 0.0607, 0.7919], ["F", "4a", 0.0022, 0.1507, 0.3785], ["F", "4a", 0.1886, 0.0834, 0.893], ["F", "4a", 0.32, 0.4628, 0.0567], ["F", "4a", 0.4619, 0.1664, 0.1905]], "relaxed_in": "r²SCAN", "starting_structure": "a calculated one from the Materials Project"}, "values": {"barrier_eV": 1.34, "path_crosses_the_crystal": "along ⟨110⟩, or along a like direction in a separate row", "hops_calculated_in_DFT": [{"between": "Ba1 and Ba2", "length_Å": 4.65, "saddle_above_the_lowest_form_eV": 1.34}], "energy_above_the_lowest_form_eV": {"Ba1": 0.0, "Ba2": 0.17}, "neighbours_of_the_moving_ion": {"at_the_limiting_saddle": "3 F at 2.42 to 2.56 Å and 2 O at 2.64 Å", "nearest_other_atom_there": "F at 3.02 Å", "nearest_F_there_had_they_not_moved": "1.89 to 2.91 Å", "nearest_F_when_it_is_on_its_lattice_site": "6 at 2.61 to 2.90 Å"}, "size_correction_in_the_barrier_eV": -0.06, "by_the_learned_potential_alone": {"barrier_eV": 1.21, "energies_along_the_limiting_hop_without_size_correction_eV": [0.0, 0.13, 0.41, 0.75, 1.05, 1.14, 1.24, 1.27, 0.95, 0.3, 0.08], "limiting_hop_bows_by_Å": 0.7}}, "ground_state": {"method": "r²SCAN", "program": "dft", "energy_above_hull_meV_per_atom": 0, "magnetic_order": "none"}, "notes_on_the_results": {"notes": ["As the potential relaxes it, without DFT, the vacancy is lowest at Ba1. It is 0.13 eV higher at Ba2.", "The path also needs 1 other kind of hop, with a lower saddle, which this calculation left to the potential.", "On the potential's vacancy and saddle, r²SCAN found forces of 0.15 eV/Å (rms). Relaxing them in r²SCAN moved atoms by up to 0.08 Å. That took 1 step for the vacancy and 1 step for the saddle.", "Of 11 candidate hops, the potential has a finished band for 5. With no correction for the cell's size, it has the limiting hop's top at 1.27 eV. The lowest hops that this calculation left to the potential are one from Ba1 to Ba2, of 3.90 Å, with its top at 0.80 eV; one from Ba1 to Ba1, of 4.23 Å along ⟨012⟩, at 1.74 eV; one from Ba1 to Ba2, of 4.84 Å, at 2.30 eV. Those with no finished band include one from Ba1 to Ba2, of 4.38 Å, whose roughly relaxed middle lies at 2.50 eV.", "Joining hops into one network in all three directions takes 1.52 eV, by a calculation that rests partly on structures which only the potential relaxed.", "In the supercell the potential has 1.27 eV for the saddle that limits its own easiest path, and on the same structures, with no atom moved, a second potential, PET-OMat, has 1.54 eV."]}, "run_times": {"this_property": ["The learned potential PET-MAD, relaxations and nudged elastic bands for a vacancy's hops, then single points of the smaller cell in PET-OMat (59 atoms, at least 5 paths, minima and saddles relaxed again with 299 atoms): 5.3 min on 16 vCPUs (Intel Xeon).", "The learned potential PET-MAD, finite-difference Hessian to precondition DFT's steps, 3 runs (59 atoms): 35 to 38 s each on 4 vCPUs (AMD EPYC), summing to 1.8 min.", "r²SCAN single point, 7 runs (59 atoms, 1 k-point, charged cell): 12 to 32 s each on 4 vCPUs, summing to 2.3 min.", "Together these used 1.7 vCPU-hours."]}}